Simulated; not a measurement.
{"formula": "HfZrIn2", "space_group": "P4/mmm", "property": "relaxed structure and formation energy", "method": {"name": "r²SCAN", "program": "dft", "known_error": "On alloys and other crystals with few anions or none in our tests, it missed measured formation enthalpies by 0.05 eV per atom and volumes by 1.5% on average. Its competing phases and elements may have used any of our builds. Put on one zero, their energies agreed within 0.13 meV per atom in nine of ten, but about one magnetic run in fifty ended in another state."}, "notes": ["A learned potential took the relaxation's first steps, and DFT finished it. No distortion of lower symmetry was looked for, except any that an order of spins or orbitals brings, so the crystal may be unstable against one.", "The values with spin–orbit coupling rest on a further run, with no atom moved. All the others leave it out.", "The hull is built from a list of measured and predicted phases of these elements, in the same method. Most of those were relaxed by a learned potential and then loosely by DFT, which in a few left the potential's cell as it was.", "In our tests the cohesive energies of 22 transition metals missed by 0.4 eV per atom on average, and a compound carries its elements' errors in proportion.", "The states at the Fermi level are averaged over about 0.1 eV.", "The formation energy is relative to hcp Hf, ω-Zr (lower in r²SCAN than its usual form) and tetragonal In.", "Our list of phases has no other structure of this formula, so none was compared."], "values": {"formation_energy_eV_per_atom": -0.348, "energy_above_hull_meV_per_atom": 1, "cohesive_energy_eV_per_atom": 4.56, "band_gap_eV": 0.0, "states_at_fermi_level_per_eV_per_atom": 0.56, "unenhanced_sommerfeld_coefficient_mJ_per_K2_per_mol_of_atoms": 1.32, "density_g_per_cm3": 9.58, "volume_Å3_per_atom": 21.64, "magnetic_order": "none", "formation_energy_with_spin_orbit_eV_per_atom": -0.351, "band_gap_with_spin_orbit_eV": 0.0, "states_at_fermi_level_with_spin_orbit_per_eV_per_atom": 0.56, "dimensions_of_bonding": 3, "is_polar": false, "nearest_neighbours_Å": {"Hf–Zr": 3.12, "In–In": 3.12}, "neighbours": {"Hf": "4 Zr at 3.12 Å and 8 In at 3.13 Å [cuboctahedron]", "Zr": "4 Hf at 3.12 Å and 8 In at 3.13 Å [cuboctahedron]", "In": "4 In at 3.12 Å, 4 Hf at 3.13 Å and 4 Zr at 3.13 Å [cuboctahedron]"}, "lowest_mixture_of_other_formulas": [{"formula": "HfZr2In3", "space_group": "Cmmm", "share_of_atoms": 0.5, "formation_energy_eV_per_atom": -0.378, "structure_is_from": "Alexandria"}, {"formula": "Hf2ZrIn3", "space_group": "Cmmm", "share_of_atoms": 0.5, "formation_energy_eV_per_atom": -0.319, "structure_is_from": "Alexandria"}], "energy_above_that_mixture_meV_per_atom": 1}, "structure": {"cell": {"a": 4.414, "c": 4.441}, "sites": [["Hf", "1a", 0, 0, 0], ["Zr", "1c", 0.5, 0.5, 0], ["In", "2e", 0, 0.5, 0.5]], "relaxed_in": "r²SCAN", "before_relaxation": {"source": "a calculated one from the Alexandria database", "space_group": "P4/mmm", "cell": {"a": 4.441, "c": 4.439}, "sites": [["Hf", "1a", 0, 0, 0], ["Zr", "1c", 0.5, 0.5, 0], ["In", "2e", 0, 0.5, 0.5]]}}, "notes_on_the_results": {"notes": ["The relaxed crystal is itself among the listed phases, one from Alexandria.", "No lower state came from starting with parallel or opposed spins."]}, "run_times": {"relaxation_and_ground_state": ["The learned potential PET-MAD, first guess at the structure, which DFT may not use (4 atoms): 10 s on 4 vCPUs (Intel Xeon).", "r²SCAN single point, 18 runs: from 5 s (4 atoms, 360 k-points, spin-polarised, light settings) to 24 s (8 atoms, 192 k-points, spin-polarised, light settings) on 4 vCPUs (AMD EPYC), summing to 3.3 min.", "r²SCAN relaxation (4 atoms, 432 k-points, 4 steps): 13 s on 4 vCPUs (AMD EPYC).", "r²SCAN relaxation (4 atoms, 2,420 k-points, 4 steps): 12 s on 16 vCPUs (AMD EPYC).", "r²SCAN single point with band energies (4 atoms, 490 k-points, bands at 249 k-points): 6 s on 4 vCPUs (AMD EPYC).", "r²SCAN single point with density of states (4 atoms, 1,458 k-points): 13 s on 4 vCPUs (AMD EPYC).", "r²SCAN+SOC single point with density of states (4 atoms, 1,458 k-points): 18 s on 16 vCPUs (AMD EPYC).", "Together these used 24 vCPU-minutes."]}}